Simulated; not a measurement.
{"defect": "In in place of Si", "passivant": "H", "place": "2.3 Å into the Si₀.₅Ge₀.₅ from interface 1, strained Si₀.₅Ge₀.₅(001) under SiO₂", "stack": "SiO₂ on strained Si₀.₅Ge₀.₅(001)", "series": ["H beside an impurity on one Si site of Si₀.₅Ge₀.₅ (at Si96) in a stack of SiO₂ on strained Si₀.₅Ge₀.₅(001), by the impurity"], "model": "The clean cell has 208 atoms and is 10.9 × 10.9 Å in the plane. It repeats 18 Å of Si₀.₅Ge₀.₅ and 12 Å of amorphous SiO₂, with no vacuum. In the plane the Si₀.₅Ge₀.₅ has r²SCAN's lattice constant of Si (a = 5.444 Å). The alloy is ordered, but its atoms that bond to the film's anions are all Si, and so are those that bear H. Its band edges are those of a 16-atom cell, which in r²SCAN lay within 0.06 eV (about 10% of the gap) of the mean of six random 64-atom ones. The film is one small, fully bonded network of about 2.2 g/cm³, which stands in for the glass. The channel's atoms with one, two and three bonds to O number 2, 5 and 2 at interface 1, and 2, 5 and 0 at interface 2. The cell has the bonds of a model of SiO₂ on Si(001). That is one of 48 networks that were annealed by switching bonds under a model of springs, with six H atoms on chosen sorts of site. The learned potential PET-MAD relaxed the lowest, and r²SCAN chose among eight for a low energy, a clean gap, a small field in the channel and a usual density. The cell was aged until 47 anneals and pushes with PET-MAD proposed nothing that r²SCAN put 0.01 eV lower. r²SCAN then relaxed its atoms and its period. A real interface has many local structures, and this is only one. The disorder of so small a cell leaves a built-in field of about 0.5 V/nm in the film, in HSE06, which shifts its levels with depth.", "method": "Plane-wave PAW DFT in our DFT code, with waves that fade out about a cutoff of 510 eV and end at 561, the one k-point (¼, ¼, ¼) and 0.01 eV of Gaussian smearing. The meta-GGA r²SCAN and the screened hybrid HSE06 each relaxed all the atoms, at a fixed lattice. The learned potential PET-MAD, which knows no charge, relaxed 52 starts of the bare defect and 76 with the passivant, and proposed their forms. Rough neutral single points, and then the relaxed states' orbitals, suggested which charges could be stable with the Fermi level between about -1.6 and 2.5 eV on HSE06's scale below. No charge past ±4 was tried, nor past ±2 in a cell that differs from the clean one only by an O atom or an added H. r²SCAN relaxed the likeliest forms, and any that were built by rule, with the charge +3, +2, +1, 0 or −1 when bare and +2, +1, 0, −1 or −2 with the passivant. In each charge that the bare defect or the passivated one held, it also relaxed any new form among the lowest two that another learned potential found from those forms and 32 or more distortions. For the bare and the passivated defect that search had two rounds, whose starts and forms are counted together, repeats included. The second had more and other distortions, and handed up to twice as many forms to r²SCAN. HSE06 relaxed the lowest of them, and further starts. Each charge's lowest state was then solved again with a free spin and a search for lower electronic states. A charge counts only if it stays at the defect, and its periodic images are removed by this study's own solution of Komsa and Pasquarello's model for layered dielectrics. The single points are only of the charges that HSE06 holds. So small a cell can't show a shallow level. A layer's band edges are calculated apart, in the same functional on a k-mesh, and lined up by the potential at its inner atoms. They are the bulk material's, and lack a thin layer's confinement, though a monolayer's are those of the lone sheet. A crystal's have r²SCAN's shift from spin–orbit coupling, which nothing else has, and a glass's lie in the tails of its bands. No energy has vibrations or temperature.", "known_errors": "Against 10 measured activation energies of H₂'s reaction with dangling bonds and of the H's loss, with zero-point terms, HSE06 was 0.35 eV off on average (16% of their size). That missed our marks, but beat predicting no change between like cases. The others' mean misses were: HISS 0.36 eV (17%), r²SCAN 0.39 eV (18%). At the Si and Ge of a channel, its barriers counted from H₂ in the gas were on average 0.33 eV too low (21%), and its energies to free an H atom 0.48 eV too high (18%). Some of the measured barriers count from H₂ dissolved in the oxide, which could move that first error by 0.1 eV (6%) either way. Those are all in Si, SiGe, SiC or SiO₂, and no other material's, passivant's or step's energy was checked. r²SCAN's anharmonic X–H stretches were on average 2.6% from 12 measured ones, some of them on free surfaces. That failed our check, as it did no better between like cases than predicting no change. Against 10 measured levels of dangling bonds at Si and SiC under SiO₂, HSE06 was 0.58 eV off on average (28% of the gap). That failed our check, as it did no better between like cases than predicting no change. On Si its +1/0 levels were on average 0.31 eV too low (28%), and its 0/−1 levels 0.13 eV too high (12%). On SiC those of a C adatom over a second-layer C, which may not be the measured centre, were 2.01 eV too high (62%). Against 46 measured levels of main-group defects in bulk crystals, placed in the middle of such stacks' channels, HSE06 gave a value for 43, and was 0.13 eV off on average (7% of the gap). That missed our marks, but beat predicting no change between like cases. Against 24 measured levels of transition metals placed likewise, HSE06 was 0.18 eV off on average (13% of the gap). That passed our check. Against 9 measured levels in insulators, which are less surely assigned, HSE06 gave a value for 7, and was 0.54 eV off on average (8% of the insulator's calculated gap), mostly too low. That missed our marks, but beat predicting no change between like cases. Against 36 measured valence offsets at insulators, HSE06 was 0.73 eV off on average (36% of their size), mostly too low. That missed our marks, but beat predicting no change between like cases. HSE06's isotropic hyperfine couplings were a median of 22% from 9 measured ones. That missed our marks, but beat predicting no change between like cases. This stack's HSE06 barrier for electrons from Si₀.₅Ge₀.₅ into amorphous SiO₂, as a mean over its interfaces, is 0.70 eV (23%) under one laboratory's measurement. A 4×4 k-mesh moved r²SCAN's formation energies of seven defects by up to 0.03 eV (about 1%) in a stack on Si that is 12 Å wide, and a Si vacancy's by 0.18 eV (about 5%) in one of 11 Å. The search for forms had one round unless the method says two, and it can miss a lower one, above all in a glass. After one round, a harder search put some charge over 0.1 eV lower in r²SCAN in 18 of 70 random defects, by 0.55 eV on average (19% of those formation energies) and up to 1.3. After two, a third round did so in 8 of 50 others, by 0.47 eV on average (23% of those formation energies) and up to 1.0. A state with fewer than two unpaired electrons had our DFT code's light search for lower electronic states, and its standard one lowered none of 180 such states. In 139 defects, VASP's r²SCAN levels on the same structures differed by 0.02 eV on average (0.8% of the first layer's HSE06 gap). In 73 cases drawn at random, a wider search from another seed found a passivated form over 0.1 eV lower in r²SCAN for 21, by up to 3.44 eV (74% of its binding energy). In 69 cases, VASP's r²SCAN binding energy on the same structures differed by 0.03 eV on average (0.5%).", "notes": ["The lone interstitial: In HSE06's charge +1 it brings the new bonds Si55–H209 and Ge61–H209. In HSE06's charge −1 it brings the new bond Si55–H209.", "With the passivant: In HSE06 these atoms have left their sites in the clean stack, by up to 1.8 Å: in charge 0 and −1, Si104. The energies and levels of such a charge include that rearrangement.", "With the passivant: At a level outside the gap of Si₀.₅Ge₀.₅, one of the two charges would in time give its carrier to those bands. It stays at the defect here, since this thin cell's gap is wider or its own atoms hold it."], "conventions": "Edges, levels and orbitals count from each functional's own valence edge of Si₀.₅Ge₀.₅, where that layer comes nearest to the bare defect, though a lone interstitial inside that layer counts from the edge at its own place. A built-in field makes that edge vary with depth, which moves any energy that changes the charge. A binding energy is what it takes to remove the passivant, and a reaction energy is negative where passivation gives energy off. An energy at an edge or at mid-gap has the Fermi level there in Si₀.₅Ge₀.₅, and each defect in its lowest held charge. Atoms keep their numbers in the clean stack, added ones follow those, and z runs across the layers. Each near atom is at its periodic image nearest the defect, so a bond may cross the cell's edge. An IAO charge is an atom's charge in our DFT code's intrinsic atomic orbitals.", "band_edges_eV": {"HSE06": {"Si₀.₅Ge₀.₅": {"valence": 0.0, "conduction": 0.74}, "amorphous SiO₂": {"valence": -3.99, "conduction": 3.49}}, "HISS": {"Si₀.₅Ge₀.₅": {"valence": 0.0, "conduction": 0.98}, "amorphous SiO₂": {"valence": -4.53, "conduction": 4.02}}, "TASK": {"Si₀.₅Ge₀.₅": {"valence": 0.0, "conduction": 0.72}, "amorphous SiO₂": {"valence": -3.8, "conduction": 4.7}}, "r²SCAN": {"Si₀.₅Ge₀.₅": {"valence": 0.0, "conduction": 0.42}, "amorphous SiO₂": {"valence": -3.37, "conduction": 2.99}}, "G₀W₀ from HSE06, in the bulk crystal, on HSE06's scale, with no like correction to the defect's levels": {"known_error": "G₀W₀'s edges aren't shown to be better than the hybrids'. It has no vertex terms or vibrations, its gap of Si is 1.41 eV, or 26% over the 1.12 measured at room temperature, and a start from r²SCAN made seven crystals' gaps 6 to 15% narrower.", "Si₀.₅Ge₀.₅": {"valence": -0.55, "conduction": 0.43}}}, "binding_energy_eV": {"against a free H atom": {"with both in charge 0": {"HSE06": 2.55, "HISS": 2.75, "r²SCAN": 2.59}, "with both in charge −1": {"HSE06": 1.93, "HISS": 2.1, "r²SCAN": 2.1}, "at the valence edge": {"HSE06": 2.55, "HISS": 2.75, "r²SCAN": 2.57}, "at mid-gap": {"HSE06": 2.33, "HISS": 2.56, "r²SCAN": 2.36}, "at the conduction edge": {"HSE06": 1.96, "HISS": 2.1, "r²SCAN": 2.15}}, "against interstitial H, as found at one place 8.4 Å into the Si₀.₅Ge₀.₅": {"at the valence edge, where HSE06 gives that the charge +1": {"HSE06": 1.62, "r²SCAN": 1.72}, "at mid-gap, where HSE06 gives that the charge −1": {"HSE06": 1.49, "r²SCAN": 1.39}, "at the conduction edge, where HSE06 gives that the charge −1": {"HSE06": 0.76, "r²SCAN": 0.97}}}, "reaction_energy_at_mid-gap_eV": {"exchanging atoms with H₂ molecules": {"HSE06": -0.07, "HISS": -0.3, "r²SCAN": -0.02}}, "effect on the gap of Si₀.₅Ge₀.₅": {"bare, it has a deep level in the gap; with the passivant, it is neutral across the gap": ["HSE06"], "bare, it has a deep level in the gap; with the passivant, it has a deep level in the gap": ["HISS"], "bare, it has the charge −1 across the gap, as a fixed charge or an ionised acceptor; with the passivant, it has a deep level in the gap": ["TASK"], "bare, it has the charge −1 across the gap, as a fixed charge or an ionised acceptor; with the passivant, it is neutral across the gap": ["r²SCAN"]}, "lowest_held_charges_as_the_Fermi_level_rises_through_that_gap": {"bare": {"HSE06": ["0", "−1"], "HISS": ["0", "−1"], "TASK": ["−1"], "r²SCAN": ["−1"]}, "passivated": {"HSE06": ["0"], "HISS": ["0", "−1"], "TASK": ["0", "−1"], "r²SCAN": ["0"]}}, "charge_transition_levels_eV": {"bare": {"0/−1": {"HSE06": 0.15, "HISS": 0.31, "TASK": -0.01, "r²SCAN": -0.02}}, "passivated": {"0/−1": {"HSE06": 0.77, "HISS": 0.95, "TASK": 0.64, "r²SCAN": 0.47}, "−1/−2": {"HSE06": 1.22, "HISS": 1.66, "TASK": 1.22, "r²SCAN": 1.04}}}, "agreement_of_the_functionals": {"spread_of_the_binding_energy_at_mid-gap": "0.23 eV, or 10% of HSE06's binding energy", "all_give_the_reaction_with_the_elements_one_sign": true}, "bare_at_mid-gap_in_HSE06": [{"charge": "−1", "net_spin_moment_mu_B": 0, "atoms": [{"atom": "In209", "bonds_angstrom": {"Si104": 2.473, "Si87": 2.51, "Ge88": 2.525, "Ge103": 2.568}, "bond_angles_degrees": [97.5, 105.1, 108.9, 109.3, 117.2, 117.7], "iao_charge": -0.16}], "new_bonds_angstrom": {"Si87–In209": 2.51, "Ge88–In209": 2.52, "Ge103–In209": 2.57, "Si104–In209": 2.47}, "largest_move_of_a_host_atom_angstrom": {"within 5 Å": 0.24, "beyond": 0.18}, "included_correction_for_periodic_images_eV": 0.04}], "passivated_in_HSE06": [{"charge": "0", "net_spin_moment_mu_B": 0, "atoms": [{"atom": "In209", "bonds_angstrom": {"Si87": 2.556, "Ge88": 2.567, "Ge95": 2.643, "Ge103": 2.644}, "bond_angles_degrees": [88.1, 105.0, 105.2, 107.3, 113.9, 132.7], "iao_charge": 0.03}, {"atom": "H210", "bonds_angstrom": {"Si89": 1.498}, "iao_charge": -0.16}, {"atom": "Si89", "bonds_angstrom": {"H210": 1.498, "O107": 1.622, "Si83": 2.3, "Ge86": 2.348}, "bond_angles_degrees": [105.8, 107.3, 107.8, 109.7, 112.1, 113.7], "iao_charge": 0.71, "iao_charge_in_the_clean_stack": 0.49}, {"atom": "Si104", "bonds_angstrom": {"O144": 1.599, "O196": 1.607, "Ge103": 2.271}, "bond_angles_degrees": [112.8, 117.5, 128.6], "iao_charge": 1.26, "iao_charge_in_the_clean_stack": 1.02}, {"atom": "Ge95", "bonds_angstrom": {"Si98": 2.351, "Si85": 2.372, "Ge84": 2.413, "In209": 2.643}, "bond_angles_degrees": [96.4, 100.7, 100.8, 109.7, 110.1, 137.0], "iao_charge": -0.28, "iao_charge_in_the_clean_stack": -0.16}, {"atom": "Ge103", "bonds_angstrom": {"Si104": 2.271, "Si105": 2.334, "Si125": 2.361, "In209": 2.644}, "bond_angles_degrees": [85.4, 102.6, 104.1, 114.0, 116.2, 124.2], "iao_charge": -0.41, "iao_charge_in_the_clean_stack": -0.24}], "new_bonds_angstrom": {"Si87–In209": 2.56, "Ge88–In209": 2.57, "Si89–H210": 1.5, "Ge95–In209": 2.64, "Ge103–Si104": 2.27, "Ge103–In209": 2.64}, "broken_bonds_angstrom": {"Si89–Si104": 3.76, "Ge95–Ge103": 3.68}, "largest_move_of_a_host_atom_angstrom": {"within 5 Å": 1.49, "beyond": 0.56}, "included_correction_for_periodic_images_eV": -0.04, "near_atoms_angstrom": {"H210": [1.07, 0.97, 0.08], "In209": [-1.07, -0.97, -0.08], "Ge88": [0.94, -1.9, -1.37], "Si87": [-1.89, 1.02, -1.45], "Si104": [-0.16, 0.96, 2.49], "Si89": [2.04, 2.02, -0.37], "Ge103": [-1.61, -0.79, 2.5], "O196": [1.36, 0.51, 2.77], "O144": [-0.41, 2.46, 2.01], "Ge75": [2.19, -0.45, -2.88], "Si78": [-0.55, 2.22, -2.96], "O107": [2.62, 2.75, 0.96], "Ge86": [0.85, 3.58, -1.67], "Si83": [3.64, 0.92, -1.6], "Ge95": [-2.92, -2.86, -0.24], "Si101": [-1.47, 3.61, 1.36], "Si80": [-0.38, -3.2, -2.88], "Ge79": [-3.21, -0.26, -2.95], "Si125": [-0.58, -2.39, 3.9], "Si105": [-3.65, 0.24, 2.97], "Si85": [-1.77, -4.5, -1.51], "Ge84": [-4.55, -1.76, -1.64], "Si98": [-4.46, -3.88, 1.21]}}, {"charge": "−1", "net_spin_moment_mu_B": 1, "atoms": [{"atom": "In209", "bonds_angstrom": {"Si87": 2.565, "Ge103": 2.571, "Ge88": 2.575, "Ge95": 2.656}, "bond_angles_degrees": [92.7, 103.2, 103.2, 105.8, 114.1, 133.5], "iao_charge": 0.05}, {"atom": "H210", "bonds_angstrom": {"Si89": 1.483}, "iao_charge": -0.13}, {"atom": "Si104", "bonds_angstrom": {"O144": 1.657, "O196": 1.669, "Ge103": 2.362}, "bond_angles_degrees": [98.4, 112.7, 112.9], "iao_charge": 0.93, "iao_charge_in_the_clean_stack": 1.02}, {"atom": "Si89", "bonds_angstrom": {"H210": 1.483, "O107": 1.621, "Si83": 2.299, "Ge86": 2.35}, "bond_angles_degrees": [104.7, 107.9, 109.1, 110.1, 112.4, 112.5], "iao_charge": 0.71, "iao_charge_in_the_clean_stack": 0.49}, {"atom": "Ge95", "bonds_angstrom": {"Si98": 2.351, "Si85": 2.37, "Ge84": 2.413, "In209": 2.656}, "bond_angles_degrees": [95.7, 101.9, 102.2, 109.2, 109.3, 136.2], "iao_charge": -0.28, "iao_charge_in_the_clean_stack": -0.16}, {"atom": "Ge103", "bonds_angstrom": {"Si105": 2.311, "Si125": 2.346, "Si104": 2.362, "In209": 2.571}, "bond_angles_degrees": [99.6, 101.4, 103.8, 113.4, 114.7, 120.0], "iao_charge": -0.45, "iao_charge_in_the_clean_stack": -0.24}], "new_bonds_angstrom": {"Si87–In209": 2.56, "Ge88–In209": 2.58, "Si89–H210": 1.48, "Ge95–In209": 2.66, "Ge103–Si104": 2.36, "Ge103–In209": 2.57}, "broken_bonds_angstrom": {"Si89–Si104": 4.03, "Ge95–Ge103": 3.78}, "largest_move_of_a_host_atom_angstrom": {"within 5 Å": 1.83, "beyond": 0.54}, "hirshfeld_spins": {"Si104": 0.48, "Ge103": 0.13}, "hyperfine_couplings_MHz": [{"atom": "Si104", "isotope": "Si-29", "isotropic": -598.0, "principal_values": [-715.8, -541.8, -536.3]}, {"atom": "In209", "isotope": "In-115", "isotropic": 79.5, "principal_values": [70.2, 73.1, 95.2]}, {"atom": "O144", "isotope": "O-17", "isotropic": -40.9, "principal_values": [-57.8, -33.1, -31.8]}, {"atom": "O196", "isotope": "O-17", "isotropic": -26.7, "principal_values": [-47.2, -17.0, -16.0]}], "localised_orbitals": [{"eV": 0.11, "spin": "up", "filling": 1.0, "share_on_the_near_atoms": 0.74, "largest_shares": {"Si104": 0.3, "Ge103": 0.16, "Ge95": 0.08, "In209": 0.05}}], "included_correction_for_periodic_images_eV": 0.03}, {"charge": "−2", "net_spin_moment_mu_B": 0, "atoms": [{"atom": "In209", "bonds_angstrom": {"Ge103": 2.583, "Ge88": 2.585, "Si87": 2.588, "Ge95": 2.593}, "bond_angles_degrees": [100.5, 101.2, 107.2, 108.9, 110.2, 128.5], "iao_charge": 0.04}, {"atom": "H210", "bonds_angstrom": {"Si104": 1.48}, "iao_charge": -0.17}, {"atom": "Si89", "bonds_angstrom": {"O107": 1.686, "Si83": 2.303, "Ge86": 2.362}, "bond_angles_degrees": [104.9, 108.0, 114.2], "iao_charge": 0.25, "iao_charge_in_the_clean_stack": 0.49}, {"atom": "Si104", "bonds_angstrom": {"H210": 1.48, "O144": 1.643, "O196": 1.645, "Ge103": 2.338}, "bond_angles_degrees": [102.4, 105.9, 106.3, 110.5, 113.1, 118.4], "iao_charge": 1.19, "iao_charge_in_the_clean_stack": 1.02}, {"atom": "Ge95", "bonds_angstrom": {"Si85": 2.357, "Si98": 2.357, "Ge84": 2.405, "In209": 2.593}, "bond_angles_degrees": [97.7, 99.1, 99.6, 112.4, 113.2, 133.5], "iao_charge": -0.29, "iao_charge_in_the_clean_stack": -0.16}, {"atom": "Ge103", "bonds_angstrom": {"Si105": 2.305, "Si104": 2.338, "Si125": 2.338, "In209": 2.583}, "bond_angles_degrees": [83.9, 110.8, 112.7, 113.2, 114.9, 116.9], "iao_charge": -0.53, "iao_charge_in_the_clean_stack": -0.24}], "new_bonds_angstrom": {"Si87–In209": 2.59, "Ge88–In209": 2.58, "Ge95–In209": 2.59, "Ge103–Si104": 2.34, "Ge103–In209": 2.58, "Si104–H210": 1.48}, "broken_bonds_angstrom": {"Si89–Si104": 4.17, "Ge95–Ge103": 4.0}, "largest_move_of_a_host_atom_angstrom": {"within 5 Å": 1.15, "beyond": 0.59}, "localised_orbitals": [{"eV": 0.53, "spin": "both", "filling": 1.0, "share_on_the_near_atoms": 0.55, "largest_shares": {"Si89": 0.33, "Si83": 0.05, "Ge86": 0.05, "O107": 0.05}}], "included_correction_for_periodic_images_eV": 0.07}], "hydrogen's_vibrations_in_r²SCAN": {"charge": "0", "stretches_with_only_that_bond's_atoms_moving_per_cm": [{"bond": "Si89–H210", "length_angstrom": 1.496, "with_H": {"harmonic": 2102, "anharmonic_fundamental": 2015}, "with_D": {"harmonic": 1512, "anharmonic_fundamental": 1467}}], "harmonic_modes_of_its_H_with_all_other_atoms_held_per_cm": [637, 813, 2068], "their_zero_point_energy_eV": {"H": 0.218, "D": 0.154}}, "higher_forms_with_the_passivant": {"charge 0": {"r²SCAN": [{"eV_higher": 0.09, "net_spin_moment_mu_B": 0, "new_bonds_angstrom": {"Si87–In209": 2.57, "Ge88–In209": 2.57, "Si89–H210": 1.64, "Ge95–In209": 2.6, "Ge103–Si104": 2.3, "Ge103–In209": 2.61, "Si104–H210": 1.82}, "broken_bonds_angstrom": {"Si89–Si104": 3.23, "Ge95–Ge103": 3.88}}, {"eV_higher": 0.23, "net_spin_moment_mu_B": 0, "new_bonds_angstrom": {"Si87–In209": 2.55, "Ge88–In209": 2.56, "Si89–H210": 1.47, "Ge103–In209": 2.57, "Si104–O107": 1.84, "Si104–In209": 2.54}, "broken_bonds_angstrom": {"Si89–Si104": 2.94}}, {"eV_higher": 0.34, "net_spin_moment_mu_B": 0, "new_bonds_angstrom": {"Si87–In209": 2.5, "Ge88–In209": 2.53, "Ge103–In209": 2.52, "Si104–H210": 1.49, "In209–H210": 1.86}}, {"eV_higher": 0.57, "net_spin_moment_mu_B": 0, "new_bonds_angstrom": {"Si87–H210": 1.51, "Ge88–In209": 2.53, "Ge103–In209": 2.54, "Si104–In209": 2.47, "In209–H210": 1.92}}, {"eV_higher": 0.94, "net_spin_moment_mu_B": 0, "new_bonds_angstrom": {"Si87–In209": 2.51, "Ge88–In209": 2.52, "Si89–H210": 1.66, "Ge103–In209": 2.56, "Si104–O197": 1.87, "In209–H210": 1.9}}, {"eV_higher": 0.97, "net_spin_moment_mu_B": 0, "new_bonds_angstrom": {"Si87–In209": 2.48, "Ge88–H210": 1.59, "Ge103–In209": 2.55, "Si104–In209": 2.46, "In209–H210": 1.86}}, {"eV_higher": 1.12, "net_spin_moment_mu_B": 0, "new_bonds_angstrom": {"Si87–In209": 2.51, "Ge88–In209": 2.54, "Ge103–In209": 2.56, "Si104–In209": 2.47, "O144–H210": 0.99}}, {"eV_higher": 1.24, "net_spin_moment_mu_B": 0, "new_bonds_angstrom": {"Si87–In209": 2.5, "Ge88–In209": 2.51, "Si89–H210": 1.65, "Ge103–In209": 2.64, "Si104–In209": 2.85, "In209–H210": 1.99}}, {"eV_higher": 1.55, "net_spin_moment_mu_B": 0, "new_bonds_angstrom": {"Si87–In209": 2.53, "Ge88–In209": 2.52, "Ge103–In209": 2.55, "Si104–In209": 2.46, "O196–H210": 0.98}}]}, "charge −1": {"r²SCAN": [{"eV_higher": 0.11, "net_spin_moment_mu_B": 1, "new_bonds_angstrom": {"Si87–In209": 2.59, "Ge88–In209": 2.59, "Ge95–In209": 2.6, "Ge103–Si104": 2.32, "Ge103–In209": 2.6, "Si104–H210": 1.55}, "broken_bonds_angstrom": {"Si89–Si104": 3.26, "Ge95–Ge103": 3.94}}, {"eV_higher": 0.34, "net_spin_moment_mu_B": 1, "new_bonds_angstrom": {"Si87–In209": 2.59, "Ge88–In209": 2.59, "Ge95–In209": 2.6, "Ge103–Si104": 2.33, "Ge103–In209": 2.59, "Si104–H210": 1.49}, "broken_bonds_angstrom": {"Si89–Si104": 3.87, "Ge95–Ge103": 3.99}}, {"eV_higher": 0.51, "net_spin_moment_mu_B": 1, "new_bonds_angstrom": {"Si87–In209": 2.58, "Ge88–In209": 2.58, "Ge95–In209": 2.6, "Ge103–In209": 2.56, "Si104–H210": 1.46, "In209–H210": 2.1}, "broken_bonds_angstrom": {"Ge95–Ge103": 3.68}}, {"eV_higher": 0.95, "net_spin_moment_mu_B": 1, "new_bonds_angstrom": {"Si87–In209": 2.51, "Ge88–In209": 2.52, "Si89–H210": 1.62, "Ge103–In209": 2.64, "Si104–In209": 2.59}}]}, "charge −2": {"HSE06": [{"eV_higher": 0.04, "net_spin_moment_mu_B": 0, "new_bonds_angstrom": {"Si87–In209": 2.58, "Ge88–In209": 2.57, "Si89–H210": 1.57, "Ge95–In209": 2.59, "Ge103–Si104": 2.39, "Ge103–In209": 2.55}, "broken_bonds_angstrom": {"Ge95–Ge103": 4.04}}], "r²SCAN": [{"eV_higher": 0.05, "net_spin_moment_mu_B": 0, "new_bonds_angstrom": {"Si87–In209": 2.58, "Ge88–In209": 2.58, "Si89–H210": 1.56, "Ge95–In209": 2.6, "Ge103–Si104": 2.4, "Ge103–In209": 2.56}, "broken_bonds_angstrom": {"Ge95–Ge103": 4.04}}, {"eV_higher": 0.53, "net_spin_moment_mu_B": 0, "new_bonds_angstrom": {"Si87–In209": 2.53, "Ge88–In209": 2.54, "Si89–H210": 1.61, "Ge103–In209": 2.57, "Si104–In209": 2.48}}, {"eV_higher": 0.87, "net_spin_moment_mu_B": 0, "new_bonds_angstrom": {"Si87–In209": 2.52, "Si87–H210": 1.64, "Ge88–In209": 2.51, "Ge103–In209": 2.55, "Si104–In209": 2.48}}]}}, "charges_tried_and_not_held_with_the_passivant": {"r²SCAN": {"+2": "a hole lay in the stack's own filled states, wholly or in part", "+1": "a hole lay in the stack's own filled states, wholly or in part"}}, "run_times": ["r²SCAN relaxation in our DFT code, 27 runs (208 to 209 atoms): 57 to 753 s each on 16 vCPUs (AMD EPYC, AMD EPYC 9755, Intel Xeon).", "search of the defect's forms with the learned potential PET-MAD, 6 runs (208 to 209 atoms): 164 to 372 s each on 16 vCPUs (AMD EPYC, Intel Xeon).", "r²SCAN single point with a search for lower states in our DFT code, 4 runs (208 to 209 atoms): 113 to 232 s each on 16 vCPUs (AMD EPYC, AMD EPYC 9755, AMD EPYC 9R45).", "r²SCAN rough single points on the proposed forms in our DFT code, 13 runs (208 to 209 atoms): 30 to 283 s each on 16 vCPUs (AMD EPYC, AMD EPYC 9755, AMD EPYC 9R45, Intel Xeon, Intel Xeon 6975P-C).", "r²SCAN relaxation in our DFT code, 67 runs (208 to 209 atoms): 12 to 27 s each on one H100.", "relaxations with a learned potential, and not DFT, 18 runs (208 to 209 atoms): 5 to 13 s each on one shared H100.", "r²SCAN single point with a search for lower states in our DFT code, 12 runs (208 to 209 atoms): 11 to 41 s each on one H100.", "HSE06 relaxation in our DFT code, 5 runs (208 to 209 atoms): 292 to 1,694 s each on 16 vCPUs (AMD EPYC, AMD EPYC 9755, Intel Xeon).", "HSE06 single point with a search for lower states in our DFT code (208 atoms): 31 s on one H200.", "HSE06 relaxation in our DFT code, 9 runs (208 to 209 atoms): 15 to 25 s each on one H100.", "HSE06 single point with a search for lower states in our DFT code, 5 runs (208 to 209 atoms): 34 to 47 s each on one H100.", "HISS single point with a search for lower states in our DFT code, 6 runs (208 to 209 atoms): 48 to 64 s each on one H100.", "TASK single point with a search for lower states in our DFT code, 5 runs (208 to 209 atoms): 11 to 15 s each on one H100.", "TASK single point with a search for lower states in our DFT code (208 atoms): 99 s on 16 vCPUs (AMD EPYC).", "r²SCAN displacements of hydrogen in our DFT code (209 atoms): 943 s on 16 vCPUs (Intel Xeon Platinum 8259CL).", "HSE06 single point with a search for lower states in our DFT code, 3 runs (209 atoms): 529 to 1,059 s each on 32 vCPUs (AMD EPYC, Intel Xeon)."]}